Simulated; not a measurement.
{"formula": "BaAu2SnSe3S", "space_group": "P1", "property": "dielectric response", "method": {"name": "r²SCAN perturbation theory for the field, and r²SCAN+rVV10 finite displacements for the vibrations, at 0 K", "program": "dft", "known_error": "In our tests against measurements, in r²SCAN, electronic permittivities over 5, in transition metals' compounds, were typically 16% too high (12 crystals), and static ones under 20 in those compounds were 13% off (10, mostly measured at room temperature)."}, "notes": ["In our tests on crystals that have gaps under 1.5 eV and no Pb or Bi, the electronic permittivity was up to 40% off.", "The indices and the reflectance, at normal incidence, hold well below the gap and above the vibrations, and the polarisability is by Clausius and Mossotti's relation. A single permittivity is a mean over directions, and the single index and the reflectance follow from the mean electronic permittivity. The principal indices are listed lowest first, and the birefringence is their spread.", "Tensors have x along a and y in the plane of a and b, and a Born tensor is that of the atom at its site's listed position, with a row for each direction of the field. An element's sites are numbered in the structure's order.", "The listed frequencies are harmonic, at Γ and transverse, with each degenerate set given once. Stability away from Γ wasn't calculated.", "The static permittivity is for a cell that keeps its shape, so it leaves out any part from a piezoelectric strain.", "The values leave out spin–orbit coupling."], "caution": "Some of these results are doubtful; see the notes after them.", "values": {"static_permittivity": 12.7, "electronic_permittivity": 7.13, "ionic_permittivity": 5.6, "refractive_index": 2.67, "principal_refractive_indices": [2.468, 2.653, 2.875], "birefringence": 0.407, "reflectance_below_the_gap": 0.207, "electronic_polarisability_Å3_per_formula_unit": 36.0, "static_permittivity_tensor": [[14.0, 1.6, 2.0], [1.6, 12.5, -1.0], [2.0, -1.0, 11.7]], "electronic_permittivity_tensor": [[7.14, 0.08, 0.88], [0.08, 6.89, -0.59], [0.88, -0.59, 7.37]], "born_charges_e": [{"site": "Ba", "mean": 2.88, "tensor": [[2.89, 0.08, -0.42], [0.05, 3.06, 0.29], [-0.42, 0.31, 2.69]]}, {"site": "Au1", "mean": 0.41, "tensor": [[0.57, 0.2, 0.51], [0.23, 0.23, 0.03], [0.45, -0.01, 0.43]]}, {"site": "Au2", "mean": 0.43, "tensor": [[0.14, 0.13, 0.13], [0.06, 0.67, -0.46], [0.17, -0.38, 0.49]]}, {"site": "Sn", "mean": 2.95, "tensor": [[2.87, -0.59, 0.22], [-0.62, 2.51, -0.34], [0.27, -0.28, 3.45]]}, {"site": "Se1", "mean": -1.6, "tensor": [[-1.37, 0.21, -0.19], [0.01, -1.69, 0.39], [0.29, 0.32, -1.75]]}, {"site": "Se2", "mean": -1.62, "tensor": [[-1.88, -0.13, 0.09], [0.08, -1.34, -0.1], [-0.44, -0.09, -1.63]]}, {"site": "Se3", "mean": -1.6, "tensor": [[-1.4, 0.26, 0.12], [0.06, -1.8, 0.14], [-0.03, 0.59, -1.62]]}, {"site": "S", "mean": -1.84, "tensor": [[-1.83, -0.16, -0.46], [0.14, -1.64, 0.04], [-0.29, -0.45, -2.06]]}], "infrared_active_frequencies_cm-1": [30, 34, 50, 56, 58, 65, 76, 87, 97, 104, 108, 122, 153, 187, 196, 201, 221, 228, 234, 306, 322], "permittivity_that_each_adds": [1.47, 1.27, 0.05, 0.21, 0.12, 0.07, 0.0, 0.07, 0.11, 0.32, 0.29, 0.38, 0.44, 0.0, 0.03, 0.06, 0.2, 0.17, 0.11, 0.06, 0.15], "other_optical_frequencies_cm-1": [], "highest_polar_longitudinal_frequency_cm-1": 333}, "structure": {"cell": {"a": 6.632, "b": 6.685, "c": 6.706, "alpha": 103.27, "beta": 119.15, "gamma": 106.07}, "sites": [["Ba", "1a", 0, 0, 0], ["Au", "1a", 0.4979, 0.6773, 0.1761], ["Au", "1a", 0.5022, 0.3133, 0.837], ["Sn", "1a", 0.9932, 0.4906, 0.4942], ["Se", "1a", 0.0248, 0.4917, 0.8902], ["Se", "1a", 0.3996, 0.4912, 0.5414], ["Se", "1a", 0.9714, 0.8594, 0.4651], ["S", "1a", 0.6154, 0.1457, 0.1185]], "relaxed_in": "r²SCAN+rVV10", "starting_structure": "a calculated one from the Open Quantum Materials Database"}, "ground_state": {"method": "r²SCAN+rVV10", "program": "dft", "energy_above_hull_meV_per_atom": 27, "magnetic_order": "none"}, "notes_on_the_results": {"notes": ["The least direct gap is only 0.97 eV in r²SCAN+rVV10, whose gaps are usually too narrow, so the electronic permittivity and the figures that grow with it may be too large. In our tests r²SCAN's ε∞ was 7% above measurement in GaAs, but 29% in Cu₂O, whose band edge has d states.", "Of the 5.60 that the ions add to the mean permittivity, 1.47 comes from the vibration at 30 cm⁻¹ (kinetic energy 61% Ba, 20% Se and 15% Au) and 1.27 from that at 34 cm⁻¹ (50% Ba, 24% Au and 23% Se). The polar vibrations' mean frequency, weighted by what each adds and taken over inverse squares, is 43 cm⁻¹.", "The lowest optical vibration's kinetic energy is 61% Ba, 20% Se and 15% Au, and the highest one's 82% S and 16% Sn.", "The remaining notes are on the crystal's structure and ground state.", "At its size, the gap in r²SCAN+rVV10 is typically 20 to 40% too narrow, by our tests, and can be under half the real one."]}, "run_times": {"this_property": ["r²SCAN+rVV10 finite-difference Γ-point phonons with their ground state (8 atoms, 5×5×5 k-mesh): 2.9 min on 16 vCPUs (AMD EPYC).", "r²SCAN DFPT permittivity and Born charges with their ground state (8 atoms, 5×5×5 k-mesh, further k-points of its own for the field's response): 68 s on 16 vCPUs (AMD EPYC).", "Together these used 65 vCPU-minutes."]}}